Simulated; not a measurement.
{"formula": "RbLiRuCl6", "space_group": "P312", "property": "Bader charges", "method": {"name": "r²SCAN+rVV10, with Bader's analysis of the density", "program": "our DFT code", "known_error": "In our tests on over 100 crystals, our DFT code's and VASP's mean charges of an element differed by 0.01 e in the median, and by about 0.3 e at most, in perchlorates, where our DFT code's match a calculation with all the electrons."}, "notes": ["A Bader charge is not an oxidation state: in a salt it's usually smaller, and in an alloy it also counts how the atoms share the space.", "Our own script averages the atoms' charges, and gives any maximum of the density on a bond between two like atoms of a non-metal or metalloid to those atoms.", "The remaining notes are on the crystal's structure and ground state.", "Without a U, the gap in r²SCAN+rVV10 of a compound with moments on an open d shell can be several times too narrow.", "r²SCAN+rVV10 can choose the wrong magnetic order, or give one to a crystal that really has none."], "caution": "The crystal's structure or ground state is in some doubt; see the notes after the results.", "structure": {"cell": {"a": 6.294, "c": 7.239}, "sites": [["Rb", "1a", 0, 0, 0], ["Li", "1d", "1/3", "2/3", 0.5], ["Ru", "1f", "2/3", "1/3", 0.5], ["Cl", "6l", 0.3763, 0.0202, 0.6871]], "relaxed_in": "r²SCAN+rVV10", "starting_structure": "a calculated one from the Alexandria database"}, "values": {"mean_charges_e": {"Rb": 0.89, "Li": 0.91, "Ru": 1.45, "Cl": -0.54}, "mean_basin_volumes_Å3": {"Rb": 28.5, "Li": 3.5, "Ru": 12.5, "Cl": 30.6}}, "ground_state": {"method": "r²SCAN+rVV10", "program": "our DFT code", "energy_above_hull_meV_per_atom": 63, "magnetic_order": "ferromagnetic", "kind_of_order_is_decided_in_this_method": false}, "notes_on_the_results": {"notes": ["The basins leave out 8% of the cell, where the density is under 0.001 electrons per bohr³.", "The remaining notes are on the crystal's structure and ground state.", "The magnetic order is undecided, since the lowest states are too close to rank with confidence.", "The ground state leaves out spin–orbit coupling, which is strong on Ru, and can change or remove the moments, and with them the order and any gap."]}, "run_times": {"this_property": ["Our DFT code, r²SCAN+rVV10 single point with Bader charges (9 atoms, 192 k-points, spin-polarised): 93 s on 4 vCPUs (Intel Xeon)."]}}